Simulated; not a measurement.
{"formula": "Ca2Pd4SbAs3", "space_group": "P-4m2", "property": "electric field gradients and quadrupole couplings", "method": {"name": "r²SCAN", "program": "dft", "known_error": "In our tests on 74 crystals, 83 quadrupole couplings of various elements lay typically 10% from the measured ones, and within 25% four times in five, though small ones can be far off."}, "notes": ["The gradients are for atoms at rest. Vzz is the tensor's principal value of largest size. A coupling is the size of eQVzz/h, for the isotope's tabulated quadrupole moment Q (Stone, IAEA, INDC(NDS)-0833, 2021). A site's number counts its element's sites in the structure's order.", "Spin–orbit coupling is left out, which can move the gradients at and beside Sb. In our tests it moved some heavy elements' by next to nothing, and Bi's in Bi₂Se₃ by over half."], "caution": "Some of these results are doubtful; see the notes after them.", "values": {"sites": {"Ca": {"Vzz_1e21_V_per_m2": 0.56, "asymmetry": 0.29, "isotope": "43Ca", "quadrupole_coupling_size_MHz": 0.557, "highest_NQR_line_MHz": 0.118}, "Pd1": {"Vzz_1e21_V_per_m2": null}, "Pd2": {"Vzz_1e21_V_per_m2": null}, "Pd3": {"Vzz_1e21_V_per_m2": null}, "Sb": {"Vzz_1e21_V_per_m2": -17.1, "asymmetry": 0.0, "isotope": "121Sb", "quadrupole_coupling_size_MHz": 225, "highest_NQR_line_MHz": 67.4}, "As1": {"Vzz_1e21_V_per_m2": -10.2, "asymmetry": 0.0, "Vzz_axis": "along c", "isotope": "75As", "quadrupole_coupling_size_MHz": 76.8, "highest_NQR_line_MHz": 38.4}, "As2": {"Vzz_1e21_V_per_m2": 0.61, "asymmetry": 0.25, "Vzz_axis": "at right angles to c", "isotope": "75As", "quadrupole_coupling_size_MHz": 4.58, "highest_NQR_line_MHz": 2.31}}}, "structure": {"cell": {"a": 4.334, "c": 10.601}, "sites": [["Ca", "2g", 0, 0.5, 0.2322], ["Pd", "1a", 0, 0, 0], ["Pd", "1b", 0.5, 0.5, 0], ["Pd", "2g", 0, 0.5, 0.6422], ["Sb", "1c", 0.5, 0.5, 0.5], ["As", "1d", 0, 0, 0.5], ["As", "2g", 0, 0.5, 0.871]], "relaxed_in": "r²SCAN", "starting_structure": "a calculated one from the Alexandria database"}, "ground_state": {"method": "r²SCAN", "program": "dft", "energy_above_hull_meV_per_atom": 66, "magnetic_order": "none"}, "notes_on_the_results": {"notes": ["In 10²¹ V/m², Vzz comes out as +1.7 (asymmetry 0.00) at Pd1, +1.75 (asymmetry 0.00) at Pd2 and −3.77 (asymmetry 0.15) at Pd3. That isn't given as a value, since it's what is left of large parts that cancel, on which our codes have disagreed.", "At As2, a coarser mesh of k-points changes the gradient by 24%.", "By Löwdin's projections, As1's p orbital along the axis of Vzz holds 1.34 electrons, and the two across it 1.11 each on average; As2's p orbital along the axis of Vzz holds 1.28 electrons, and the two across it 1.27 each on average. These counts move charge from anions to cations, so they compare only between sites with like neighbours, and to about 0.03 electron. In our tests such counts followed large changes of a gradient, but not always those of about 10%.", "At Ca and Sb, a coarser mesh of k-points may change the gradient by up to a quarter, or by 0.04 × 10²¹ V/m² where it is small."]}, "run_times": {"this_property": ["r²SCAN single point with electric field gradients, 2 runs (10 atoms): 18 s (968 k-points) and 27 s (1,960 k-points) on 16 vCPUs (AMD EPYC).", "r²SCAN single point (10 atoms, 432 k-points): 49 s on 4 vCPUs (AMD EPYC).", "Together these used 15 vCPU-minutes."]}}